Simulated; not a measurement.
{"formula": "Ba8Au4Zn", "space_group": "C2/m", "property": "relaxed structure and formation energy", "method": {"name": "r²SCAN", "program": "dft", "known_error": "On alloys and other crystals with few anions or none in our tests, it missed measured formation enthalpies by 0.05 eV per atom and volumes by 1.5% on average. Its competing phases and elements may have used any of our builds. Put on one zero, their energies agreed within 0.13 meV per atom in nine of ten, but about one magnetic run in fifty ended in another state."}, "notes": ["A learned potential took the relaxation's first steps, and DFT finished it. No distortion of lower symmetry was looked for, except any that an order of spins or orbitals brings, so the crystal may be unstable against one.", "In our tests the cohesive energies of 22 transition metals missed by 0.4 eV per atom on average, and a compound carries its elements' errors in proportion.", "The states at the Fermi level are averaged over about 0.1 eV.", "A label such as Ba1 counts that element's sites, in the structure's order.", "The formation energy is relative to bcc Ba, fcc Au and hcp Zn."], "values": {"formation_energy_eV_per_atom": -0.485, "cohesive_energy_eV_per_atom": 2.91, "band_gap_eV": 0.0, "states_at_fermi_level_per_eV_per_atom": 0.77, "unenhanced_sommerfeld_coefficient_mJ_per_K2_per_mol_of_atoms": 1.81, "density_g_per_cm3": 5.88, "volume_Å3_per_atom": 42.42, "magnetic_order": "ferrimagnetic", "kind_of_order_is_decided_in_this_method": false, "net_moment_μB_per_formula_unit": 0.37, "formation_energy_with_spin_orbit_eV_per_atom": -0.481, "band_gap_with_spin_orbit_eV": 0.0, "states_at_fermi_level_with_spin_orbit_per_eV_per_atom": 0.77, "dimensions_of_bonding": 3, "is_polar": false, "nearest_neighbours_Å": {"Au–Au": 3.07, "Ba–Au": 3.23, "Ba–Zn": 3.67}, "neighbours": {"Ba1": "3 Au (2 at 3.23 and 1 at 3.65 Å, the nearest two 94° apart) and 4 Ba (2 at 4.34 and 2 at 4.35 Å)", "Ba2": "4 Au (1 at 3.33, 2 at 3.34 and 1 at 3.46 Å) and 4 Ba (2 at 4.25 and 2 at 4.35 Å)", "Ba3": "3 Au (2 at 3.30 and 1 at 3.32 Å), 2 Zn at 3.94 Å and 2 Ba at 4.19 and 4.24 Å", "Ba4": "3 Au (2 at 3.37 and 1 at 3.64 Å), 2 Zn at 3.67 Å and 6 Ba at 4.19 to 4.34 Å", "Au1": "2 Au at 3.07 Å and 7 Ba at 3.34 to 3.65 Å", "Au2": "6 Ba at 3.23 to 3.33 Å [octahedron, angles 86 to 94°]", "Zn": "8 Ba (4 at 3.67 and 4 at 3.94 Å) [cube]"}, "energy_above_hull_meV_per_atom": null}, "structure": {"cell": {"a": 20.614, "b": 4.722, "c": 15.07, "beta": 131.25}, "sites": [["Ba", "4i", 0.0407, 0, 0.692], ["Ba", "4i", 0.3254, 0, 0.3995], ["Ba", "4i", 0.331, 0, 0.9638], ["Ba", "4i", 0.3976, 0, 0.7541], ["Au", "4i", 0.188, 0, 0.4566], ["Au", "4i", 0.3178, 0, 0.1718], ["Zn", "2a", 0, 0, 0]], "relaxed_in": "r²SCAN", "before_relaxation": {"source": "a calculated one from the Alexandria database", "space_group": "C2/m", "cell": {"a": 20.848, "b": 4.762, "c": 15.179, "beta": 131.55}, "sites": [["Ba", "4i", 0.0377, 0, 0.6877], ["Ba", "4i", 0.3231, 0, 0.3966], ["Ba", "4i", 0.3285, 0, 0.9631], ["Ba", "4i", 0.3995, 0, 0.7546], ["Au", "4i", 0.1878, 0, 0.4572], ["Au", "4i", 0.3202, 0, 0.1744], ["Zn", "2a", 0, 0, 0]]}}, "notes_on_the_results": {"notes": ["The energy above the hull has no value, since the competing phases weren't searched for spins that no one atom holds, which could lower them too. Nor were the elements, so the formation energy may be too low. The crystal's state without spin lies at least 60 meV per atom above the hull, by our list of measured and predicted phases in the same method, and perhaps much more.", "The values with spin–orbit coupling rest on a further run, with no atom moved and the spins started along c. All the others leave it out. The coupling's change in the states at the Fermi level is only rough, above all near a band's edge, since its tetrahedra aren't corrected for the bands' curvature.", "The magnetic order is undecided, since the lowest states are too close to rank with confidence. The spin density's absolute value adds up to 2.32 μB per formula unit, and the moments within atomic spheres, without their signs, to 0.14. Before it's relaxed, this state lies 3.3 meV per atom below the one without spin, and 3.3 on a finer k-mesh. DFT often gives a metal weak moments that the real one lacks, so this one's may not be real."]}, "run_times": {"relaxation_and_ground_state": ["The learned potential PET-MAD, first guess at the structure, which DFT may not use (13 atoms): 16 s on 4 vCPUs (AMD EPYC).", "r²SCAN single point (13 atoms, 20 k-points, spin-polarised): 65 s on 4 vCPUs (AMD EPYC).", "r²SCAN single point, 3 runs (13 atoms, 81 k-points, light settings): from 8 s to 32 s (spin-polarised) on 16 vCPUs (AMD EPYC), summing to 69 s.", "r²SCAN relaxation, 2 runs (13 atoms): 34 s (192 k-points, 4 steps) and 50 s (81 k-points, spin-polarised, 6 steps) on 16 vCPUs (AMD EPYC).", "r²SCAN single point, 17 runs: from 22 s (13 atoms, 40 k-points, light settings) to 13 min (13 atoms, 192 k-points, spin-polarised) on 4 vCPUs (Intel Xeon), summing to 88 min.", "r²SCAN single point, 2 runs (spin-polarised): 3.2 min (13 atoms, 450 k-points) and 6.6 min (26 atoms, 96 k-points) on 16 vCPUs (Intel Xeon).", "r²SCAN relaxation (13 atoms, 192 k-points, spin-polarised, 5 steps): 6.0 min on 16 vCPUs (Intel Xeon).", "r²SCAN single point with band energies (13 atoms, 192 k-points, bands at 156 k-points, spin-polarised): 2.2 min on 16 vCPUs (Intel Xeon).", "r²SCAN single point with density of states (13 atoms, 40 k-points, 320-point k-mesh for the density of states, spin-polarised): 3.5 min on 4 vCPUs (Intel Xeon).", "r²SCAN+SOC single point with density of states (13 atoms, 40 k-points, 320-point k-mesh for the density of states): 13 min on 16 vCPUs (Intel Xeon).", "Together these used 15 vCPU-hours."]}}